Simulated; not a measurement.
{"formula": "TiNb4Mo3", "space_group": "Pmmm", "property": "optical response and colour of a metal", "method": {"name": "r²SCAN", "program": "dft", "known_error": "In our tests on 21 metals, its reflectance near 633 nm missed the measured one by 4 percentage points in the median, but by 19 to 28 in copper, TiN and AuAl₂, and in an earlier test by 38 in VN."}, "notes": ["The spectrum is that of independent particles, without local fields or spin–orbit coupling. The free electrons' damping isn't calculated, but taken as 0.1 eV. The transitions between bands are smeared by 0.1 eV, and their lifetimes, which would smooth peaks and dips, are left out.", "A reflectance is a flat surface's at normal incidence, and the colour is that of its mirror reflection in daylight. They and ε are means over polarisations. The film is free-standing and has that mean ε, and the sunlight is AM1.5G. The sphere is far smaller than the wavelength, and a value for a range is a mean over photon energy.", "The lowest plasmon is taken as the first energy at which ε₁ rises through zero with an ε₂ under 2, or under 5 if that zero is sharp. The strongest peak of energy loss can lie far higher. Over 8 eV ε₁ often grazes zero, so the plasmon can be many eV wide, and another zero could have counted. Its energy hasn't been tested against measurement."], "structure": {"cell": {"a": 3.226, "b": 4.581, "c": 9.114}, "sites": [["Ti", "1a", 0, 0, 0], ["Nb", "1f", 0.5, 0.5, 0], ["Nb", "1h", 0.5, 0.5, 0.5], ["Nb", "2s", 0.5, 0, 0.2575], ["Mo", "1c", 0, 0, 0.5], ["Mo", "2r", 0, 0.5, 0.2454]], "relaxed_in": "r²SCAN", "starting_structure": "a calculated one from the Alexandria database"}, "values": {"unscreened_plasma_energy_of_free_electrons_eV": 5.97, "least_unscreened_plasma_energy_over_polarisations_eV": 4.97, "polarisation_of_plasmon_and_onset": "along a", "lowest_plasmon_eV": 10.85, "interband_onset_eV": null, "reflectance_percent": {"450 nm": 57, "550 nm": 58, "633 nm": 60, "650 nm": 60}, "permittivity_at_633_nm": {"ε1": -4.0, "ε2": 25}, "interband_ε2": {"0.5 eV": 119, "0.75 eV": 73, "1 eV": 49, "1.25 eV": 32, "1.5 eV": 26, "2 eV": 24, "3 eV": 19, "5 eV": 20}, "plasmonic_quality_−ε1/ε2_at_633_nm": 0.16, "colour_CIELAB": {"L*": 81, "a*": 1, "b*": 2, "C*": 2}, "sunlight_absorbed_by_an_opaque_piece_percent": 32, "daylight_through_a_10_nm_film_percent": 18, "width_of_hyperbolic_range_eV": 0.0, "absorption_of_a_small_sphere_in_water_um2_per_um3": {"400 to 700 nm": 12, "700 to 1350 nm": 3.8}, "mean_interband_ε2_from_800_to_2500_nm": 54}, "ground_state": {"method": "r²SCAN", "program": "dft", "energy_above_hull_meV_per_atom": 22, "magnetic_order": "none"}, "notes_on_the_results": {"notes": ["The free electrons' plasma energy is 5.97 eV (7.0 along a, 5.8 along b and 5.0 along c). The plasmon is given for light polarised along a, where the crystal conducts best. That polarisation's ε₁ first rises through zero at 3.28 eV, but with an ε₂ of 17 that is too damped to count as a plasmon. The lowest zero that is sharp, or has little loss, is the plasmon at 10.85 eV.", "Up to 8 eV, the mean ε₂ of the transitions between bands has a local peak of 22 at 4.1 eV. For light polarised along a, the ε₂ of the transitions between bands is already over 1 at 0.3 eV, the lowest energy that is looked at, so no onset is given. A clear window, in which it stays under 1 just above the plasmon, is looked for only where the plasmon lies under 5 eV.", "At 633 nm, depending on the polarisation, it reflects 59% along a, 59% along b and 62% along c, a contrast of 4 points by the unrounded values.", "The absorption of a small sphere of it in water has no strong, clear peak between 0.5 and 5 eV, but rises to 26 μm² per μm³ by 5 eV. The sphere's plasmon needs ε₁ near −3.5 and a small ε₂.", "From 2.50 eV to 2.63 eV, ε₁ is negative for one polarisation and positive for another, and that is the widest of several such stretches. But to count as hyperbolic it has to be larger in size than ε₂ in both, and no such range is 0.05 eV wide. Within that stretch it comes nearest at 2.56 eV, where ε is −2.1 + 24i along a, 0.28 + 22i along b and −1.6 + 21i along c."]}, "run_times": {"this_property": ["r²SCAN single point with independent-particle optics (8 atoms, 420 k-points, 210-point k-mesh for the optics, 137 bands, k·p interpolation between the k-points): 1.8 min on 4 vCPUs (AMD EPYC)."]}}